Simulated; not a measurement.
{"formula": "ScCoGe", "space_group": "P-62m", "property": "plasma frequency and Fermi velocity", "method": {"name": "r²SCAN", "program": "The DFT code and BoltzTraP2 26.3.1", "known_error": "In our tests on 28 metals, its plasma frequencies missed the measured ones by 13% in the median and were mostly too high, most of all in the magnets Fe and FeSn, at 1.7 and 2.6 times the measured."}, "notes": ["BoltzTraP2 interpolated the bands from 248 irreducible k-points. The sums over the Fermi surface are at 300 K, without spin–orbit coupling, averaged over magnetic domains. The plasma frequency is Drude's, unscreened. All electrons are taken to have one mean free path λ, which isn't calculated. Correlations that make electrons heavier are left out.", "These are the figures of the magnetic order that is given, and can change much with that order.", "The remaining notes are on the crystal's structure and ground state.", "r²SCAN puts the magnetic metals Cr, Fe and Co too low in energy beside many of their compounds, so one that has been made can seem unstable, most of all where that element is among its competing phases.", "r²SCAN can give a metal moments that are too large, or that the real one lacks, and can choose the wrong order."], "caution": "The crystal's structure or ground state is in some doubt; see the notes after the results.", "structure": {"cell": {"a": 6.617, "c": 3.705}, "sites": [["Sc", "3f", 0.4149, 0, 0], ["Co", "3g", 0.7573, 0, 0.5], ["Ge", "1a", 0, 0, 0], ["Ge", "2d", "1/3", "2/3", 0.5]], "relaxed_in": "r²SCAN", "starting_structure": "a calculated one from the Open Quantum Materials Database"}, "values": {"plasma_frequency_eV": 2.42, "rms_fermi_velocity_1e5_m_per_s": 3.62, "resistivity_times_mean_free_path_1e-16_ohm_m2": 33.3, "lowest_plasma_frequency_eV": 1.17, "highest_plasma_frequency_eV": 3.85, "resistivity_times_mean_free_path_along_best_axis_1e-16_ohm_m2": 13.9, "resistivity_times_mean_free_path_along_worst_axis_1e-16_ohm_m2": 110, "spin_polarisation_of_current_percent": 7}, "ground_state": {"method": "r²SCAN", "program": "dft", "energy_above_hull_meV_per_atom": 21, "magnetic_order": "ferrimagnetic", "kind_of_order_is_decided_in_this_method": false}, "notes_on_the_results": {"notes": ["The plasma frequency is 1.17 eV in the ab plane and 3.85 along c, with a root mean square of 2.42.", "The resistivity times λ is 110 × 10⁻¹⁶ Ω m² in the ab plane and 13.9 along c, with a harmonic mean of 33.3.", "The mean plasma frequency is 1.77 eV for the majority spin and 1.65 eV for the minority spin, which add in squares. In these sums the two spins have 0.14 and 0.13 states per eV and atom, with root-mean-square velocities of 3.71 and 3.53 × 10⁵ m/s. With one relaxation time, the current's spin polarisation is 7%, in favour of the majority spin.", "The remaining notes are on the crystal's structure and ground state.", "The crystal lies 21 meV per atom above another structure of this formula, one from the Materials Project in space group Pnma.", "The magnetic order is undecided, since the lowest states are too close to rank with confidence.", "A non-collinear magnetic order, of which none was calculated, is likely to be lower.", "In its magnetic order, a distortion shifts atoms by up to 0.01 Å, which is averaged out in the structure that is given."]}, "run_times": {"this_property": ["r²SCAN single point with band energies, 3 runs (9 atoms, 704 k-points, spin-polarised): from 31 s (bands at 100 k-points) to 53 s (bands at 320 k-points) on 16 vCPUs (AMD EPYC), summing to 2.0 min.", "BoltzTraP2, band interpolation and Boltzmann transport, 2 runs (9 atoms, 9 bands): 5 s (100 irreducible k-points) and 5 s (248 irreducible k-points) on 4 vCPUs (AMD EPYC).", "Together these used 33 vCPU-minutes."]}}